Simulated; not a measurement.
{"formula": "Cs2LiAl3F12", "space_group": "R-3m", "property": "Seebeck coefficient against doping and temperature", "of": {"carriers": "electrons"}, "method": {"name": "Boltzmann equation at a constant relaxation time, on HSE06's bands with spin–orbit coupling, as our own script fitted them to its levels and r²SCAN's", "program": "The DFT code and BoltzTraP2 26.3.1", "known_error": "In our only tests with gaps over 1 eV in r²SCAN, on three oxides and TiCoSb, whose gaps reach 2.2 eV, it fell short of all 14 measured coefficients, typically by a third."}, "notes": ["BoltzTraP2 interpolated the bands from 43 k-points that symmetry leaves distinct, and misses further points near the edges by about 4 meV.", "Each mass is that of one parabolic band with as many electrons and the same conductivity or Seebeck coefficient.", "The values without an axis are for grains of all orientations side by side.", "While one sign of carrier conducts, the coefficient depends on how the relaxation time changes with energy, and not on its length. The second set of values has scattering in proportion to the density of states, which in doped crystals missed measurements by more, nearly always falling short, and sometimes had the wrong sign.", "The highest power factor is sought among the dopings of 10¹⁷ to 10²¹ per cm³ that give the coefficient the carriers' own sign, and leave the Fermi level within 0.5 eV of the gap.", "Doping only moves the Fermi level in the static crystal's bands, which is crude at 10²¹ per cm³. Phonon drag and polarons are left out, and whether the crystal can be so doped or so heated isn't calculated.", "The remaining notes are on the crystal's structure and ground state.", "The gap of a halide in r²SCAN is typically 25 to 35% too narrow, by our tests."], "caution": "Some of these results are doubtful; see the notes after them.", "values": {"net_doping_per_cm3": [1e+18, 1e+19, 1e+20, 1e+21], "seebeck_coefficient_microvolt_per_K": {"300 K": [-404, -213, -69, null], "600 K": [-494, -299, -124, null], "900 K": [-547, -350, -166, null]}, "seebeck_coefficient_with_scattering_by_density_of_states_microvolt_per_K": {"300 K": [-353, -170, -46, null], "600 K": [-446, -252, -89, null], "900 K": [-498, -302, -124, null]}, "seebeck_coefficient_by_axis_microvolt_per_K": {"a": {"300 K": [-403, -213, -69, null], "600 K": [-494, -298, -124, null], "900 K": [-546, -350, -165, null]}, "c": {"300 K": [-404, -214, -69, null], "600 K": [-495, -299, -125, null], "900 K": [-548, -352, -167, null]}}, "conductivity_over_relaxation_time_1e18_per_ohm_m_s": {"300 K": [0.056, 0.55, 5.4, null], "600 K": [0.054, 0.54, 5.3, null], "900 K": [0.053, 0.53, 5.2, null]}, "conductivity_over_relaxation_time_by_axis_1e18_per_ohm_m_s": {"a": {"300 K": [0.055, 0.55, 5.3, null], "600 K": [0.053, 0.53, 5.2, null], "900 K": [0.052, 0.52, 5.1, null]}, "c": {"300 K": [0.057, 0.57, 5.6, null], "600 K": [0.056, 0.56, 5.5, null], "900 K": [0.055, 0.55, 5.4, null]}}, "fermi_level_above_the_conduction_band_bottom_eV": {"300 K": [-0.06, 0.01, 0.15, null], "600 K": [-0.17, -0.04, 0.14, null], "900 K": [-0.3, -0.12, 0.11, null]}, "conductivity_mass_in_electron_masses": {"300 K": [0.51, 0.51, 0.52, null], "600 K": [0.52, 0.52, 0.53, null], "900 K": [0.53, 0.53, 0.54, null]}, "seebeck_mass_in_electron_masses": {"300 K": [0.5, 0.5, 0.51, null], "600 K": [0.5, 0.5, 0.51, null], "900 K": [0.51, 0.51, 0.51, null]}, "highest_power_factor_over_relaxation_time_1e10_W_per_m_K2_s": {"300 K": 3.0, "600 K": 8.2, "900 K": 15}, "doping_at_that_power_factor_per_cm3": {"300 K": 3e+19, "600 K": 8e+19, "900 K": 2e+20}, "seebeck_coefficient_at_that_power_factor_microvolt_per_K": {"300 K": -131, "600 K": -136, "900 K": -137}, "gap_of_these_bands_eV": 9.62}, "structure": {"cell": {"a": 6.974, "c": 17.488}, "sites": [["Cs", "6c", 0, 0, 0.373], ["Li", "3a", 0, 0, 0], ["Al", "9d", 0.5, 0, 0.5], ["F", "18h", 0.1255, 0.8745, 0.1821], ["F", "18h", 0.1385, 0.8615, 0.9317]], "relaxed_in": "r²SCAN", "starting_structure": "a measured one from the Crystallography Open Database"}, "ground_state": {"method": "r²SCAN", "program": "dft", "energy_above_hull_meV_per_atom": 0, "magnetic_order": "none"}, "notes_on_the_results": {"notes": ["The bands are r²SCAN's, corrected by a fit to HSE06's own levels at 35 k-points. Near the edges the fit misses a point that is left out of it by about 2 meV, on average.", "The bands have a gap of 9.62 eV, against a gap of 8.33 eV in r²SCAN with spin–orbit coupling.", "Within 0.3 eV of their bottom, the conduction bands have minima at Γ (one valley).", "A null Seebeck coefficient at one doping is where the Fermi level would lie over 0.5 eV beyond the gap, which wasn't calculated."]}, "run_times": {"this_property": ["r²SCAN+SOC single point with band energies, 5 runs (18 atoms, 50 k-points): from 6 s (bands at 3 k-points) to 22 s (bands at 52 k-points) on 16 vCPUs (AMD EPYC), summing to 63 s.", "Gaussian-process model of a hybrid's correction to the bands, 3 runs: 1 to 2 s each on 4 vCPUs (AMD EPYC), summing to 5 s.", "HSE06+SOC single point with band energies, 2 runs (18 atoms, 16 k-points, light settings): 1.7 min (bands at 13 k-points) and 2.6 min (bands at 18 k-points) on 16 vCPUs (AMD EPYC).", "BoltzTraP2, band interpolation and Boltzmann transport (18 atoms, 16 bands, 43 irreducible k-points): 8 s on 4 vCPUs (AMD EPYC).", "BoltzTraP2, band interpolation and search for valleys (18 atoms, 16 bands, 43 irreducible k-points): 3 s on 4 vCPUs (AMD EPYC).", "Together these used 87 vCPU-minutes."]}}